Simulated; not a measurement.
{"formula": "La4GeSbSe2", "space_group": "P2/m", "property": "electric field gradients and quadrupole couplings", "method": {"name": "r²SCAN+rVV10", "program": "dft", "known_error": "In our tests on 74 crystals, 83 quadrupole couplings of various elements lay typically 10% from the measured ones, and within 25% four times in five, though small ones can be far off."}, "notes": ["The gradients are for atoms at rest. Vzz is the tensor's principal value of largest size. A coupling is the size of eQVzz/h, for the isotope's tabulated quadrupole moment Q (Stone, IAEA, INDC(NDS)-0833, 2021). A site's number counts its element's sites in the structure's order.", "Spin–orbit coupling is left out, which can move the gradients at and beside Sb. In our tests it moved some heavy elements' by next to nothing, and Bi's in Bi₂Se₃ by over half."], "caution": "Some of these results are doubtful; see the notes after them.", "structure": {"cell": {"a": 7.609, "b": 4.435, "c": 7.707, "beta": 109.55}, "sites": [["La", "2m", 0.2509, 0, 0.7602], ["La", "2n", 0.2449, 0.5, 0.2394], ["Ge", "1a", 0, 0, 0], ["Sb", "1f", 0, 0.5, 0.5], ["Se", "1e", 0.5, 0.5, 0], ["Se", "1g", 0.5, 0, 0.5]], "relaxed_in": "r²SCAN+rVV10", "starting_structure": "a calculated one from the Alexandria database"}, "values": {"sites": {"La1": {"Vzz_1e21_V_per_m2": 1.23, "asymmetry": 0.89, "isotope": "139La", "quadrupole_coupling_size_MHz": 6.11, "highest_NQR_line_MHz": 1.2}, "La2": {"Vzz_1e21_V_per_m2": 1.35, "asymmetry": 0.45, "isotope": "139La", "quadrupole_coupling_size_MHz": 6.75, "highest_NQR_line_MHz": 1.41}, "Ge": {"Vzz_1e21_V_per_m2": 0.91, "asymmetry": 0.92, "isotope": "73Ge", "quadrupole_coupling_size_MHz": 4.31, "highest_NQR_line_MHz": 0.666}, "Sb": {"Vzz_1e21_V_per_m2": 2.26, "asymmetry": 0.75, "Vzz_axis": "at 52° to its shortest bond (to La)", "isotope": "121Sb", "quadrupole_coupling_size_MHz": 29.7, "highest_NQR_line_MHz": 8.18}, "Se1": {"Vzz_1e21_V_per_m2": -2.27, "asymmetry": 0.28}, "Se2": {"Vzz_1e21_V_per_m2": -2.65, "asymmetry": 0.46}}}, "ground_state": {"method": "r²SCAN+rVV10", "program": "dft", "energy_above_hull_meV_per_atom": 28, "magnetic_order": "none"}, "notes_on_the_results": {"notes": ["By Löwdin's projections, Sb's p orbital along the axis of Vzz holds 1.30 electrons, and the two across it 1.28 each on average. These counts move charge from anions to cations, so they compare only between sites with like neighbours, and to about 0.03 electron. In our tests an imbalance of under 0.2 electron followed the gradient poorly.", "At La1, La2, Ge, Se1 and Se2, a coarser mesh of k-points may change the gradient by up to a quarter, or by 0.04 × 10²¹ V/m² where it is small.", "Where the asymmetry is near 1, Vzz's sign and axis say little."]}, "run_times": {"this_property": ["r²SCAN+rVV10 single point with electric field gradients, 2 runs (8 atoms): 31 s (784 k-points) and 56 s (1,764 k-points) on 16 vCPUs (AMD EPYC).", "r²SCAN+rVV10 single point (8 atoms, 384 k-points): 24 s on 16 vCPUs (AMD EPYC).", "Together these used 30 vCPU-minutes."]}}